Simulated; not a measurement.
{"formula": "Ba2Pd4InGa3", "space_group": "P-4m2", "property": "optical response and colour of a metal", "method": {"name": "r²SCAN", "program": "dft", "known_error": "In our tests on 21 metals, its reflectance near 633 nm missed the measured one by 4 percentage points in the median, but by 19 to 28 in copper, TiN and AuAl₂, and in an earlier test by 38 in VN."}, "notes": ["The spectrum is that of independent particles, without local fields or spin–orbit coupling. The free electrons' damping isn't calculated, but taken as 0.1 eV. The transitions between bands are smeared by 0.1 eV, and their lifetimes, which would smooth peaks and dips, are left out.", "A reflectance is a flat surface's at normal incidence, and the colour is that of its mirror reflection in daylight. They and ε are means over polarisations. The film is free-standing and has that mean ε, and the sunlight is AM1.5G. The sphere is far smaller than the wavelength, and a value for a range is a mean over photon energy.", "The lowest plasmon is taken as the first energy at which ε₁ rises through zero with an ε₂ under 2, or under 5 if that zero is sharp. The strongest peak of energy loss can lie far higher. Over 8 eV ε₁ often grazes zero, so the plasmon can be many eV wide, and another zero could have counted. Its energy hasn't been tested against measurement."], "values": {"unscreened_plasma_energy_of_free_electrons_eV": 4.66, "least_unscreened_plasma_energy_over_polarisations_eV": 3.4, "polarisation_of_plasmon_and_onset": "across c", "lowest_plasmon_eV": 11.02, "interband_onset_eV": null, "reflectance_percent": {"450 nm": 47, "550 nm": 67, "633 nm": 68, "650 nm": 70}, "permittivity_at_633_nm": {"ε1": -10, "ε2": 11}, "interband_ε2": {"0.5 eV": 75, "0.75 eV": 49, "1 eV": 32, "1.25 eV": 24, "1.5 eV": 24, "2 eV": 10, "3 eV": 6.1, "5 eV": 5.5}, "plasmonic_quality_−ε1/ε2_at_633_nm": 0.96, "colour_CIELAB": {"L*": 85, "a*": -5, "b*": 15, "C*": 16}, "sunlight_absorbed_by_an_opaque_piece_percent": 32, "daylight_through_a_10_nm_film_percent": 39, "width_of_hyperbolic_range_eV": 0.0, "absorption_of_a_small_sphere_in_water_um2_per_um3": {"400 to 700 nm": 32, "700 to 1350 nm": 4.4}, "mean_interband_ε2_from_800_to_2500_nm": 38}, "structure": {"cell": {"a": 4.552, "c": 10.64}, "sites": [["Ba", "2g", 0, 0.5, 0.2402], ["Pd", "1a", 0, 0, 0], ["Pd", "1b", 0.5, 0.5, 0], ["Pd", "2g", 0, 0.5, 0.6389], ["In", "1c", 0.5, 0.5, 0.5], ["Ga", "1d", 0, 0, 0.5], ["Ga", "2g", 0, 0.5, 0.8892]], "relaxed_in": "r²SCAN", "starting_structure": "a calculated one from the Alexandria database"}, "ground_state": {"method": "r²SCAN", "program": "dft", "energy_above_hull_meV_per_atom": 55, "magnetic_order": "none"}, "notes_on_the_results": {"notes": ["The free electrons' plasma energy is 4.66 eV (5.2 across c and 3.4 along c). The plasmon is given for light polarised across c, where the crystal conducts best. That polarisation's ε₁ first rises through zero at 6.04 eV, but with an ε₂ of 3.4 that is too damped to count as a plasmon. With such a loss a zero counts only if its width is under a fifth of its energy, and this one's width is 3.93 eV. The lowest zero that is sharp, or has little loss, is the plasmon at 11.02 eV.", "Up to 8 eV, the mean ε₂ of the transitions between bands has a local peak of 6.6 at 3.1 eV. For light polarised across c, the ε₂ of the transitions between bands is already over 1 at 0.3 eV, the lowest energy that is looked at, so no onset is given. A clear window, in which it stays under 1 just above the plasmon, is looked for only where the plasmon lies under 5 eV.", "At 633 nm, by axis, ε is −9.1 + 12i across c and −12 + 8.5i along c. Depending on the polarisation, it reflects 65% across c and 75% along c, a contrast of 10 points.", "Between 0.5 and 5 eV, a small sphere of it in water absorbs with its most prominent peak at 2.68 eV, where its cross-section for each volume is 55 μm² per μm³ and ε is −2.3 + 3.7i for the polarisation that absorbs most. By 5 eV that cross-section has risen further, to 71. The sphere's plasmon needs ε₁ near −3.5 and a small ε₂.", "From 2.86 eV to 4.48 eV, ε₁ is negative for one polarisation and positive for another, and that is the widest of several such stretches. But to count as hyperbolic it has to be larger in size than ε₂ in both, and no such range is 0.05 eV wide. Within that stretch it comes nearest at 3.64 eV, where ε is −1.6 + 5.3i across c and 1.7 + 6.2i along c."]}, "run_times": {"this_property": ["r²SCAN single point with independent-particle optics (10 atoms, 256 k-points, 128-point k-mesh for the optics, 169 bands, k·p interpolation between the k-points): 2.0 min on 4 vCPUs (AMD EPYC)."]}}